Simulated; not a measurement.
{"formula": "CsLiBaP2O7", "space_group": "P2_1/c", "property": "surface energy and band edges", "of": {"face": "(0 0 1)", "termination": "Cs, with O at 0.34 Å beneath it as cut"}, "method": {"name": "r²SCAN on a slab, with HSE06 for the band edges that are marked so", "program": "dft", "known_error": "In our tests on ten faces, ionisation energies were on average 0.4 eV off in HSE06 and 0.8 in r²SCAN, and up to 1.1 and 1.7 too low (MgO), and seven faces' affinities 0.3 and 0.4 eV off on average, and up to 0.9 and 1.2; the surface energy is untested."}, "notes": ["The band edges are the crystal's own, and leave out the face's states in the gap.", "The cut parts a slightly buckled plane of atoms, and a face that ends in the whole plane can have very different values.", "The cut breaks 13.0 Cs–O (3.21 to 3.85 Å), 5.2 Ba–O (2.83 to 2.88 Å) and 2.6 Li–O (1.89 Å) bonds per nm², for the two new faces together.", "The slab is bare and stoichiometric. A learned potential (PET-OMat) chose its cut and starting positions, from which r²SCAN relaxed it, with its middle held. A reconstruction may have been missed.", "The remaining notes are on the crystal's structure and ground state.", "The gap in r²SCAN is typically 20 to 30% too narrow, by our tests."], "structure": {"cell": {"a": 7.106, "b": 10.838, "c": 10.732, "beta": 105.66}, "sites": [["Cs", "4e", 0.2467, 0.1727, 0.0042], ["Li", "4e", 0.3362, 0.7413, 0.6414], ["Ba", "4e", 0.195, 0.5577, 0.8781], ["P", "4e", 0.1632, 0.6351, 0.3374], ["P", "4e", 0.3774, 0.0155, 0.6974], ["O", "4e", 0.004, 0.0494, 0.1617], ["O", "4e", 0.1234, 0.7212, 0.221], ["O", "4e", 0.1803, 0.0576, 0.612], ["O", "4e", 0.2428, 0.705, 0.4632], ["O", "4e", 0.346, 0.5451, 0.3287], ["O", "4e", 0.4647, 0.586, 0.1304], ["O", "4e", 0.4804, 0.6204, 0.7565]], "relaxed_in": "r²SCAN", "starting_structure": "a measured one from the Crystallography Open Database", "slab": {"atoms": 96, "thickness_A": 20.7, "surface_cell": {"a": 7.11, "b": 10.84, "gamma": 90.0}}}, "values": {"surface_energy_J_per_m2": 0.33, "ionisation_energy_eV": 5.52, "electron_affinity_eV": -0.14, "ionisation_energy_hse06_eV": 6.35, "electron_affinity_hse06_eV": -0.36, "filled_surface_states_above_valence_top_eV": 0.12, "tensile_surface_stress_averaged_over_directions_N_per_m": 0.2, "outer_atoms_move_out_from_slab_middle_A": {"Cs": -0.29}}, "ground_state": {"method": "r²SCAN", "program": "dft", "energy_above_hull_meV_per_atom": 0, "magnetic_order": "none"}, "run_times": {"this_property": ["The learned potential PET-OMat, first guess at the structure, which DFT may not use (48 atoms): 18 s on 4 vCPUs (AMD EPYC).", "The learned potential PET-OMat, screening and relaxations of candidate slabs, 4 runs: from 4.5 min (at most 128 atoms, 1 face) to 30 min (at most 200 atoms, 8 faces) on 16 vCPUs, summing to 60 min.", "r²SCAN relaxation in a fixed cell, 5 runs (6 k-points, cell with vacuum): from 38 s (48 atoms, 6 steps) to 6.7 min (144 atoms, 13 steps) on 16 vCPUs (Intel Xeon), summing to 13 min.", "r²SCAN single point, 9 runs: from 12 s (48 atoms, 4 k-points, cell with vacuum) to 3.0 min (144 atoms, 6 k-points, cell with vacuum) on 16 vCPUs, summing to 6.8 min.", "r²SCAN single point with band energies, 3 runs: from 22 s (48 atoms, 12 k-points, bands at 1 k-point) to 4.9 min (144 atoms, 6 k-points, bands at 17 k-points, cell with vacuum) on 16 vCPUs (Intel Xeon), summing to 7.6 min.", "r²SCAN single point with band energies (48 atoms, 6 k-points, bands at 1 k-point): 23 s on 4 vCPUs (Intel Xeon).", "HSE06 single point (48 atoms, 6 k-points): 22 s on 32 vCPUs (Intel Xeon).", "HSE06 single point (48 atoms, 4 k-points, cell with vacuum): 80 s on 16 vCPUs (Intel Xeon).", "Together these used 24 vCPU-hours.", "These runs were for 3 cuts of its faces together."]}}